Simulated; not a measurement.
{"formula": "Ba2InAlO5", "space_group": "P6_3/mmc", "property": "Seebeck coefficient against doping and temperature", "of": {"carriers": "holes"}, "method": {"name": "Boltzmann equation at a constant relaxation time, on HSE06's bands with spin–orbit coupling, as our own script fitted them to its levels and r²SCAN's", "program": "The DFT code and BoltzTraP2 26.3.1", "known_error": "In our only tests with gaps over 1 eV in r²SCAN, on three oxides and TiCoSb, whose gaps reach 2.2 eV, it fell short of all 14 measured coefficients, typically by a third."}, "notes": ["BoltzTraP2 interpolated the bands from 58 k-points that symmetry leaves distinct, and misses further points near the edges by about 2 meV.", "Each mass is that of one parabolic band with as many holes and the same conductivity or Seebeck coefficient.", "While one sign of carrier conducts, the coefficient depends on how the relaxation time changes with energy, and not on its length. The second set of values has scattering in proportion to the density of states, which in doped crystals missed measurements by more, nearly always falling short, and sometimes had the wrong sign.", "Doping only moves the Fermi level in the static crystal's bands, which is crude at 10²¹ per cm³. Phonon drag and polarons are left out, and whether the crystal can be so doped or so heated isn't calculated.", "The remaining notes are on the crystal's structure and ground state.", "A real form can lie above another if it is made at high pressure or temperature. DFT can also misrank two forms, as r²SCAN puts rutile above anatase, and hcp Co above bcc.", "The gap of an oxide of Zn, Cd, In or tetravalent Sn in r²SCAN is often half the real one."], "caution": "Some of these results are doubtful; see the notes after them.", "structure": {"cell": {"a": 5.86, "c": 19.765}, "sites": [["Ba", "2a", 0, 0, 0], ["Ba", "2c", "1/3", "2/3", 0.25], ["Ba", "4f", "1/3", "2/3", 0.6057], ["In", "4f", "1/3", "2/3", 0.0667], ["Al", "4e", 0, 0, 0.1631], ["O", "2b", 0, 0, 0.25], ["O", "6g", 0.5, 0, 0], ["O", "12k", 0.1633, 0.3266, 0.1338]], "relaxed_in": "r²SCAN", "starting_structure": "a measured one from the Crystallography Open Database"}, "values": {"net_doping_per_cm3": [1e+18, 1e+19, 1e+20, 1e+21], "seebeck_coefficient_microvolt_per_K": {"300 K": [691, 494, 307, 152], "600 K": [788, 590, 392, 196], "900 K": [811, 613, 414, 212]}, "seebeck_coefficient_with_scattering_by_density_of_states_microvolt_per_K": {"300 K": [583, 386, 207, 127], "600 K": [757, 559, 367, 203], "900 K": [813, 615, 418, 226]}, "seebeck_coefficient_by_axis_microvolt_per_K": {"a": {"300 K": [692, 495, 308, 153], "600 K": [788, 590, 392, 196], "900 K": [811, 613, 414, 212]}, "c": {"300 K": [597, 399, 205, 21], "600 K": [680, 486, 289, 117], "900 K": [874, 681, 490, 361]}}, "conductivity_over_relaxation_time_1e18_per_ohm_m_s": {"300 K": [0.0077, 0.077, 0.74, 7.5], "600 K": [0.0078, 0.078, 0.78, 8.0], "900 K": [0.0078, 0.078, 0.78, 7.9]}, "conductivity_over_relaxation_time_by_axis_1e18_per_ohm_m_s": {"a": {"300 K": [0.011, 0.11, 1.1, 11], "600 K": [0.012, 0.12, 1.2, 12], "900 K": [0.012, 0.12, 1.2, 12]}, "c": {"300 K": [0.00022, 0.0021, 0.019, 0.075], "600 K": [8.9e-05, 0.00088, 0.0084, 0.052], "900 K": [7.4e-05, 0.00074, 0.0073, 0.066]}}, "fermi_level_below_the_valence_band_top_eV": {"300 K": [-0.14, -0.08, -0.01, 0.07], "600 K": [-0.34, -0.22, -0.09, 0.05], "900 K": [-0.55, -0.37, -0.19, 0.01]}, "conductivity_mass_in_electron_masses": {"300 K": [3.7, 3.7, 3.8, 3.8], "600 K": [3.6, 3.6, 3.6, 3.5], "900 K": [3.6, 3.6, 3.6, 3.6]}, "seebeck_mass_in_electron_masses": {"300 K": [4.6, 4.7, 5.0, 6.2], "600 K": [4.9, 4.9, 4.9, 4.6], "900 K": [3.9, 3.9, 3.9, 3.6]}, "highest_power_factor_over_relaxation_time_1e10_W_per_m_K2_s": {"300 K": 17, "600 K": 30, "900 K": 35}, "doping_at_that_power_factor_per_cm3": {"300 K": 1e+21, "600 K": 1e+21, "900 K": 1e+21}, "seebeck_coefficient_at_that_power_factor_microvolt_per_K": {"300 K": 152, "600 K": 196, "900 K": 212}, "gap_of_these_bands_eV": 3.4}, "ground_state": {"method": "r²SCAN", "program": "dft", "energy_above_hull_meV_per_atom": 18, "magnetic_order": "none"}, "notes_on_the_results": {"notes": ["The bands are r²SCAN's, corrected by a fit to HSE06's own levels at 33 k-points. Near the edges the fit misses a point that is left out of it by about 1 meV, on average.", "The bands have a gap of 3.40 eV, against a gap of 2.46 eV in r²SCAN with spin–orbit coupling.", "Within 0.3 eV of their top, the valence bands have maxima at Γ (one valley), at A (one valley, 0.01 eV lower), at Γ (one valley, 0.06 eV lower), at A (one valley, 0.06 eV lower) and further off at other points. Valleys with a barrier of under 15 meV between them count as one.", "In so long a cell, one of the valleys that are listed at Γ and A may be only another's fold along c.", "The values without an axis are for grains of all orientations side by side. It can conduct under 5% as well along c as it does at best, so the coefficient there is of little use.", "The highest power factor is sought among the dopings of 10¹⁷ to 10²¹ per cm³ that give the coefficient the carriers' own sign, and leave the Fermi level within 0.5 eV of the gap. At 300, 600 and 900 K it is still rising at one of those limits.", "The remaining notes are on the crystal's structure and ground state.", "The crystal lies 18 meV per atom above another structure of this formula, one built by analogy with a form of Ba₂InGaO₅, in space group Imma."]}, "run_times": {"this_property": ["r²SCAN+SOC single point with band energies, 5 runs (36 atoms, 32 k-points): from 18 s (bands at 5 k-points) to 70 s (bands at 48 k-points) on 16 vCPUs, summing to 3.4 min.", "Gaussian-process model of a hybrid's correction to the bands, 3 runs: 1 s each on 4 vCPUs, summing to 3 s.", "HSE06+SOC single point with band energies, 5 runs (36 atoms, 9 k-points, bands at 6 k-points, light settings): 93 s to 3.3 min each on 32 vCPUs, summing to 13 min.", "BoltzTraP2, band interpolation and Boltzmann transport (36 atoms, 25 bands, 58 irreducible k-points): 4 s on 4 vCPUs (Intel Xeon).", "BoltzTraP2, band interpolation and search for valleys (36 atoms, 25 bands, 58 irreducible k-points): 2 s on 4 vCPUs (Intel Xeon).", "Together these used 7.7 vCPU-hours."]}}